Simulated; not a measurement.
{"formula": "Zn2NF", "space_group": "Pna2_1", "property": "electric field gradients and quadrupole couplings", "method": {"name": "r²SCAN", "program": "dft", "known_error": "In our tests on 74 crystals, 83 quadrupole couplings of various elements lay typically 10% from the measured ones, and within 25% four times in five, though small ones can be far off."}, "notes": ["The gradients are for atoms at rest. Vzz is the tensor's principal value of largest size. A coupling is the size of eQVzz/h, for the isotope's tabulated quadrupole moment Q (Stone, IAEA, INDC(NDS)-0833, 2021). A site's number counts its element's sites in the structure's order.", "The remaining notes are on the crystal's structure and ground state.", "The gap in r²SCAN is typically 20 to 30% too narrow, by our tests."], "caution": "The crystal's structure or ground state is in some doubt; see the notes after the results.", "values": {"sites": {"Zn1": {"Vzz_1e21_V_per_m2": -22.6, "asymmetry": 0.21, "isotope": "67Zn", "quadrupole_coupling_size_MHz": 66.6, "highest_NQR_line_MHz": 19.8}, "Zn2": {"Vzz_1e21_V_per_m2": -12.4, "asymmetry": 0.69, "isotope": "67Zn", "quadrupole_coupling_size_MHz": 36.7, "highest_NQR_line_MHz": 10.2}, "N": {"Vzz_1e21_V_per_m2": -0.87, "asymmetry": 0.56, "Vzz_axis": "at 73° to its shortest bond (to Zn)", "isotope": "14N", "quadrupole_coupling_size_MHz": 0.43, "highest_NQR_line_MHz": 0.383}, "F": {"Vzz_1e21_V_per_m2": 6.46, "asymmetry": 0.52}}}, "structure": {"cell": {"a": 5.866, "b": 7.356, "c": 6.004}, "sites": [["Zn", "4a", 0.0285, 0.0037, 0], ["Zn", "4a", 0.0877, 0.6522, 0.2461], ["N", "4a", 0.0846, 0.1242, 0.7369], ["F", "4a", 0.0782, 0.5373, 0.5702]], "relaxed_in": "r²SCAN", "starting_structure": "a guess, made by putting other elements into another crystal's structure, and relaxing or resizing it with learned potentials"}, "ground_state": {"method": "r²SCAN", "program": "dft", "energy_above_hull_meV_per_atom": 8, "magnetic_order": "none"}, "notes_on_the_results": {"notes": ["By Löwdin's projections, N's p orbital along the axis of Vzz holds 1.67 electrons, and the two across it 1.62 each on average. These counts move charge from anions to cations, so they compare only between sites with like neighbours, and to about 0.03 electron. In our tests an imbalance of under 0.2 electron followed the gradient poorly.", "The remaining notes are on the crystal's structure and ground state.", "The crystal lies 8 meV per atom above another structure of this formula, one from our own calculations in space group Pbam."]}, "run_times": {"this_property": ["r²SCAN single point with electric field gradients (16 atoms, 150 k-points): 29 s on 4 vCPUs (AMD EPYC).", "r²SCAN single point (16 atoms, 150 k-points): 36 s on 4 vCPUs (AMD EPYC).", "Together these used 4.3 vCPU-minutes."]}}